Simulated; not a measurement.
{"formula": "YSe2", "space_group": "Immm", "property": "relaxed structure and formation energy", "method": {"name": "r²SCAN+rVV10", "program": "dft", "known_error": "On compounds with a large volume per atom in our tests, it missed measured formation enthalpies by 0.06 eV per atom and volumes by 1.7% on average. Its competing phases and elements may have used any of our builds. Put on one zero, their energies agreed within 0.13 meV per atom in nine of ten, but about one magnetic run in fifty ended in another state."}, "notes": ["A learned potential took the relaxation's first steps, and DFT finished it. No distortion of lower symmetry was looked for, except any that an order of spins or orbitals brings, so the crystal may be unstable against one.", "The hull is built from a list of measured and predicted phases of these elements, in the same method. Most of those were relaxed by a learned potential and then loosely by DFT, which in a few left the potential's cell as it was.", "In our tests the cohesive energies of 22 transition metals missed by 0.4 eV per atom on average, and a compound carries its elements' errors in proportion.", "A label such as Se1 counts that element's sites, in the structure's order.", "The formation energy is relative to hcp Y (ferromagnetic in r²SCAN+rVV10, unlike the real metal; the moments lower that metal by about 40 meV per Y atom) and trigonal Se.", "The relaxed crystal is itself among the listed phases, one from the Materials Project."], "caution": "Some of these results are doubtful; see the notes after them.", "values": {"formation_energy_eV_per_atom": -1.815, "energy_above_hull_meV_per_atom": 41, "cohesive_energy_eV_per_atom": 5.06, "band_gap_eV": 0.38, "gap_is_direct": false, "least_direct_gap_eV": 0.91, "density_g_per_cm3": 5.39, "volume_Å3_per_atom": 25.35, "magnetic_order": "none", "dimensions_of_bonding": 3, "is_polar": false, "nearest_neighbours_Å": {"Se–Se": 2.39, "Y–Se": 2.79}, "neighbours": {"Y": "8 Se (2 at 2.79, 2 at 2.92 and 4 at 3.09 Å)", "Se1": "1 Se at 2.39 Å and 4 Y at 3.09 Å", "Se2": "4 Y (2 at 2.79 and 2 at 2.92 Å)"}, "shortest_distances_of_other_pairs_Å": {"Y–Y": 3.99}, "lowest_mixture_of_other_formulas": [{"formula": "Y8Se15", "space_group": "Amm2", "share_of_atoms": 0.958, "formation_energy_eV_per_atom": -1.936, "structure_is_by_analogy": true}, {"formula": "Se", "share_of_atoms": 0.042}], "energy_above_that_mixture_meV_per_atom": 41}, "structure": {"cell": {"a": 4.062, "b": 5.643, "c": 13.27}, "sites": [["Y", "4i", 0, 0, 0.3496], ["Se", "4g", 0, 0.2878, 0], ["Se", "4j", 0.5, 0, 0.2057]], "relaxed_in": "r²SCAN+rVV10", "before_relaxation": {"source": "a calculated one from the Materials Project", "space_group": "Immm", "cell": {"a": 4.079, "b": 5.673, "c": 13.364}, "sites": [["Y", "4i", 0, 0, 0.3492], ["Se", "4g", 0, 0.2892, 0], ["Se", "4j", 0.5, 0, 0.2066]]}}, "notes_on_the_results": {"notes": ["With a gap as narrow as this crystal's, r²SCAN+rVV10 can put the wrong valley lowest, as it does in Ge.", "Through its 8 Se, Y shares faces with 3 Y, edges with 6 Y, and corners with 2 Y.", "Another structure of this formula, one built by analogy with a form of PmSe₂, in space group P2_1/c, lies 29 meV per atom below the crystal. That structure has a formation energy of −1.844 eV per atom and 22.9 Å³ per atom, and is listed with 12 atoms in its primitive cell. On its own mesh of k-points, that structure's gap is 0.3 eV in r²SCAN+rVV10 (a full calculation, which looks between those k-points, may find it up to 1 eV narrower, or closed).", "No moments survive from a start with parallel spins.", "The band gap is indirect, from the zone-boundary point k = (0, 0, 1) to a point near k = (0, 0.5, 0). The least direct gap lies at a point near k = (0, 0.48, 0). Here k is in the reciprocal axes of the conventional cell.", "In r²SCAN+rVV10, a gap as narrow as this crystal's is often half the real one, or less."]}, "run_times": {"relaxation_and_ground_state": ["r²SCAN+rVV10 single point, 3 runs (6 atoms): from 6 s (64 k-points, spin-polarised) to 11 s (288 k-points) on 4 vCPUs (Intel Xeon), summing to 24 s.", "r²SCAN+rVV10 relaxation (6 atoms, 135 k-points, 6 steps): 7 s on 4 vCPUs (AMD EPYC 9R45).", "r²SCAN+rVV10 single point with band energies, 3 runs (6 atoms, 160 k-points): from 4 s (bands at 16 k-points) to 9 s (bands at 165 k-points) on 4 vCPUs, summing to 20 s.", "Together these used 3.4 vCPU-minutes."]}}